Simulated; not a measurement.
{"formula": "Na2AgOsCl8", "space_group": "P2/m", "property": "refractive index and optical absorption", "method": {"name": "r²SCAN+rVV10 by independent particles, moved to HSE06's gap, without excitons, local fields, phonons or spin–orbit coupling", "program": "dft", "known_error": "In our test on PbTe, whose gap spin–orbit coupling nearly closes, this method falsely made it a solar cell of 28% efficiency."}, "notes": ["Spin–orbit coupling, which is left out, may change the gap and this spectrum.", "The onsets share the error of HSE06's gap. In our one test on a magnet of a 4d or 5d metal HSE06's gap was about 2 eV wider than the measured one, and in 44 magnetic insulators of 3d metals it missed by 0.7 eV on average.", "The remaining notes are on the crystal's structure and ground state.", "The ground state's two gaps alone don't show whether spin–orbit coupling has inverted the bands.", "Without a U, the gap in r²SCAN+rVV10 of a compound with moments on an open d shell can be several times too narrow.", "The magnetic orders were compared without spin–orbit coupling, which is strong on Os, and can change which is lowest.", "r²SCAN+rVV10 can choose the wrong magnetic order, or give one to a crystal that really has none."], "caution": "Some of these results are doubtful; see the notes after them.", "structure": {"cell": {"a": 5.791, "b": 8.15, "c": 6.169, "beta": 93.08}, "sites": [["Na", "2i", 0, 0.2432, 0], ["Ag", "1g", 0.5, 0, 0.5], ["Os", "1h", 0.5, 0.5, 0.5], ["Cl", "2m", 0.2393, 0, 0.1858], ["Cl", "2n", 0.2678, 0.5, 0.1813], ["Cl", "4o", 0.2755, 0.2949, 0.6392]], "relaxed_in": "r²SCAN+rVV10", "starting_structure": "a calculated one from the Alexandria database"}, "values": {"refractive_index_at_long_wavelengths": 3.62, "electronic_permittivity": 13.1, "refractive_index_at_589_nm": 1.95, "refractive_index_at_589_nm_by_polarisation": {"along b": 1.51, "along a": 1.93, "perpendicular to the ab plane": 2.33}, "birefringence_at_long_wavelengths": 2.847, "birefringence_at_589_nm": 0.82, "abbe_number": null, "onset_of_direct_absorption_at_1_per_μm_eV": 0.44, "onset_above_band_gap_eV": 0.01, "onset_of_direct_absorption_at_10_per_μm_eV": 0.49, "direct_absorption_at_589_nm_per_μm": 5.1, "efficiency_of_an_ideal_solar_cell_0.5_μm_thick_by_direct_absorption_percent": 10.4}, "ground_state": {"method": "r²SCAN+rVV10", "program": "dft", "energy_above_hull_meV_per_atom": 52, "magnetic_order": "antiferromagnetic"}, "notes_on_the_results": {"notes": ["Spin–orbit coupling takes much of r²SCAN+rVV10's gap, so this spectrum, which lacks it, may be far from the real one.", "Every transition is moved up by 0.25 eV, which makes the least direct gap 0.43 eV, as in HSE06. That is also its band gap, to within 0.02 eV.", "The transition across r²SCAN+rVV10's least direct gap is forbidden or nearly so: its Kane energy 2|p|²/m is under 0.01 eV. The first transition at that point whose mean Kane energy is 1 eV or more lies 2.51 eV higher. But absorption is strong just above that gap, so the transition across the least direct gap doesn't describe the edge.", "The polarisations' onsets lie close together: their spread, from where one reaches 1 per μm to where all do, is 0.08 eV.", "Up to 7 eV, the mean ε₂, smoothed by 0.1 eV, has peaks of 23 at 0.6 eV, 1.6 at 1.7 eV, 3.3 at 2.7 eV and 2.2 at 5.8 eV.", "Light of 589 nm lies above the direct gap, so the index there is the real part of a complex one, which we haven't tested and which can change fast with the wavelength. The mean index rises by 0.3665 from 656 to 486 nm, for an Abbe number of 2.6, which doesn't count, since the crystal absorbs at or near those wavelengths.", "Sunlight (AM1.5G) offers 66.8 mA/cm² above the band gap of 0.42 eV, of which a film 500 nm thick on a mirror, with no reflection at its front, absorbs 65.1. With only the radiative loss of a perfect absorber with that gap, a film's efficiency would be 10.4%. That is as uncertain as the absorption near the edge.", "The shift exceeds the gap that it corrects, so the strength of the absorption near the edge is uncertain. Where that absorption is strong, the index is uncertain too, even at long wavelengths. In a magnet one shift for all transitions is crude, and those within an ion's own shell, which colour many such crystals, are missing. If p, d or f levels of Os form a band edge, spin–orbit coupling mixes them, which can brighten a weak or forbidden transition, though not one that parity forbids."]}, "run_times": {"this_property": ["HSE06 single point with band energies, 3 runs (24 atoms, 16 k-points, spin-polarised): from 48 s to 58 s (both of those: bands at 4 k-points) on 32 vCPUs (Intel Xeon), summing to 2.6 min.", "PBEsol+U single point, 6 runs (24 atoms, 6 k-points, spin-polarised): 10 to 12 s each on 4 vCPUs, summing to 70 s.", "PBEsol+U search for the lowest filling of the orbitals (24 atoms, 6 k-points, spin-polarised, light settings): 66 s on 4 vCPUs (Intel Xeon).", "r²SCAN+rVV10 single point with independent-particle optics (24 atoms, 144 k-points, 72-point k-mesh for the optics, 226 bands, k·p interpolation between the k-points, spin-polarised): 2.4 min on 16 vCPUs (Intel Xeon).", "r²SCAN+rVV10 single point with independent-particle optics (24 atoms, 144 k-points, 1 k-point for the optics, 40 empty bands, spin-polarised): 65 s on 16 vCPUs (Intel Xeon).", "Together these used 2.5 vCPU-hours."]}}